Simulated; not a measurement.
{"material": "ZrO2 with Al on 12.5% of the cation sites and compensating vacancies on 3.12% of the O sites, with the dopants in quasi-random arrangement 2, stress-free", "series": ["ZrO2 with 4 Al on cation sites and 2 anion vacancies, in a cell of 32 formula units, stress-free: the dopants' arrangement changes", "ZrO2 with 2n Al on cation sites and n anion vacancies, in a cell of 32 formula units, with the dopants in quasi-random arrangement 2, stress-free: the number n changes", "ZrO2 with 4 X on cation sites and 2 anion vacancies, in a cell of 32 formula units, with the dopants in quasi-random arrangement 2, stress-free: the element X changes"], "method": "Plane-wave PAW DFT in our DFT code, with static nuclei, in a neutral periodic cell of 32 formula units, Zr28Al4O62. Structures were searched with the learned potential PET-MAD, which also proposed the steps, and relaxed on r²SCAN+rVV10's forces at the k-point (¼, ¼, ¼). Values in r²SCAN, PBEsol and LDA are each relaxed again in that functional, on its own lattice, and HSE06's are single points on the r²SCAN+rVV10 structures. Energies, gaps and charges are taken on four k-points that include Γ, after a search for lower electronic states, which also tries spin in the main method, and in the others if the gap is narrow. A gap is between the last filled and the first empty level there, a defect's included. The smooth cutoff is centred at 570 eV, or 510 eV in HSE06. The cell's edges are free and its angles held, but for the monoclinic phase's own. The polar phase's long axis is a, its polar and spacer layers alternate along b, and its polar axis is c. Space groups are those of the pure oxides. Each phase was tested for a plateau by relaxing its atoms further, towards 0.001 eV/Å, and then its cell if they moved, and any fall of over 0.5 meV per formula unit was kept. The cations are in one fixed quasi-random arrangement. Coordinations are Hoppe's effective ones, with their weighted bond lengths. PET-MAD tried each compensating vacancy or guest anion on each site in turn, separately in each stress-free phase. With several such vacancies that reaches only a few of their arrangements, so a phase's lowest one may lie several to tens of meV per formula unit under the one that is given. The search for the tetragonal phase leans against forms in which Hf and Zr lose their eighth bond, and of two searches for a sevenfold phase, one that keeps it whole is preferred to one that half collapses. Two cells' levels are lined up by the mean electrostatic potential at their O atoms. There is no vibrational, surface or interface energy.", "known_errors": ["The checks against measurements give mean differences, for r²SCAN+rVV10 unless another method is named. Our marks were set beforehand. A value's is in brackets, and changes between compositions or stresses have to be within 50% of their size, with 80% going the right way.", "The polar phase's lattice constants, against measured ones of HfO2 with Ce, Y or Zr and of ZrO2: 0.6% off on 16 values (mark 1%). This met our marks.", "The HSE06 gap, against a film of Hf0.5Zr0.5O2: 6% too high on 1 value (mark 10%). This met our marks.", "The tetragonal phase's energy over the monoclinic's at 0 K, against the heats of that change in hot HfO2 and ZrO2: 28% too high on 2 values (mark 30%); the change is 98% off. This missed our marks.", "Whether the dopants with which one lab found a high remanent polarisation (Y, La, Sr, Ba, Nd, Sm and Er) favour polar over monoclinic HfO2, at 6.25%, more than those with a low one (Al, Ga, In, Mg, Co and Ni): 42 of 42 pairs go the right way. This met our marks. The order within either group wasn't tested.", "Which way HfO2's phases move with more Y, Sr, Ba, Mg or Ce, against experiment: 5 of 6 go the right way. This met our marks. The wrong one is Mg's.", "Other dopants weren't checked, nor the effects of vacancies or strain.", "VASP's r²SCAN+rVV10 differs by 6% on 23 energies (of 36 meV per formula unit on average).", "In undoped crystals, on 33 energies (of 47 meV per formula unit on average), the differences from the RPA are 6% for r²SCAN+rVV10, 33% for r²SCAN, 13% for PBEsol, 35% for LDA and 50% for HSE06.", "A doped cell's stress-free phases are searched twice, the second time harder. So a lower form may remain.", "Another quasi-random arrangement of the dopants changed 84 energies between phases by 24% on average, and 28 meV per formula unit at most."], "energy_over_the_polar_phase_meV_per_formula_unit": {"monoclinic (P2₁/c)": {"r²SCAN+rVV10": -26.9, "r²SCAN": -41.0, "PBEsol": -43.6, "LDA": -30.9, "HSE06": -53.0, "methods_agree_on_the_sign": "yes"}, "antipolar orthorhombic (Pbca)": {"r²SCAN+rVV10": 17.4, "r²SCAN": 21.8, "PBEsol": 16.2, "LDA": 16.3, "HSE06": 26.0, "methods_agree_on_the_sign": "yes"}, "tetragonal (P4₂/nmc)": {"r²SCAN+rVV10": -30.8, "r²SCAN": -32.7, "PBEsol": -27.1, "LDA": -36.3, "HSE06": -33.8, "methods_agree_on_the_sign": "yes"}}, "lowest_of_these": {"r²SCAN+rVV10": "tetragonal", "r²SCAN": "monoclinic", "PBEsol": "monoclinic", "LDA": "tetragonal", "HSE06": "monoclinic"}, "changes": {"from": "ZrO2 with Al on 12.5% of the cation sites and compensating vacancies on 3.12% of the O sites, stress-free", "the polar phase's own energy, in meV per formula unit": {"r²SCAN+rVV10": -0.1, "PBEsol": 0.5, "methods_agree_on_the_sign": "no"}, "the monoclinic (P2₁/c) phase's energy over the polar phase's, in meV per formula unit": {"methods_agree_on_the_sign": "yes", "note": "In the other case a cell that this rests on has partly collapsed towards another phase or variant."}, "the antipolar orthorhombic (Pbca) phase's energy over the polar phase's, in meV per formula unit": {"methods_agree_on_the_sign": "yes", "note": "In the other case a cell that this rests on has partly collapsed towards another phase or variant."}, "the tetragonal (P4₂/nmc) phase's energy over the polar phase's, in meV per formula unit": {"r²SCAN": -0.9, "methods_agree_on_the_sign": "no", "note": "In the other case the tetragonal cell has lost many of its eighth bonds, and a cell that this rests on has partly collapsed towards another phase or variant."}, "the polar phase's gap, in eV": {"r²SCAN+rVV10": -0.52, "r²SCAN": -0.54, "PBEsol": -0.48, "LDA": -0.49, "HSE06": -0.52, "methods_agree_on_the_sign": "yes", "note": "In the other case a cell that this rests on has partly collapsed towards another phase or variant."}, "the polar phase's last filled and first empty levels, in eV": {"HSE06": [0.15, -0.37]}}, "phases": {"polar orthorhombic (Pca2₁)": {"search": "PET-MAD relaxed 363 starts, of which 102 kept this phase, and r²SCAN+rVV10 refined 9.", "r²SCAN+rVV10": {"a_b_c_A": [5.217, 5.031, 5.043], "volume_per_cation_site_A3": 33.09, "by_element": {"Al": {"coordination": 4.8, "bond_A": 1.884, "bader_charge_e": 2.59}, "Zr": {"coordination": 6.5, "bond_A": 2.135, "bader_charge_e": 2.69}, "O": {"coordination": 3.1, "bond_A": 2.092, "bader_charge_e": -1.38}}, "mean_anion_shifts_from_fluorite_A": {"tetragonal_along_a": 0.343, "polar_along_c": 0.219, "antipolar_along_c": 0.213}, "rms_shift_from_the_pure_phase_A": 0.25}, "r²SCAN": {"a_b_c_A": [5.236, 5.043, 5.056]}, "PBEsol": {"a_b_c_A": [5.202, 5.023, 5.035]}, "LDA": {"a_b_c_A": [5.154, 4.988, 4.997]}, "gap_eV": {"r²SCAN+rVV10": 3.72, "r²SCAN": 3.74, "PBEsol": 3.28, "LDA": 3.26, "HSE06": 4.85}, "lowest_sites_found": [{"what": "anion vacancy", "bonded_sites": ["Al", "Al", "Zr", "Zr"], "nearest_dopant_A": 2.2, "nearest_vacancy_A": 3.1}, {"what": "anion vacancy", "bonded_sites": ["Al", "Al", "Zr"], "nearest_dopant_A": 2.1, "nearest_vacancy_A": 3.1}]}, "monoclinic (P2₁/c)": {"search": "PET-MAD relaxed 171 starts, of which 170 kept this phase, and r²SCAN+rVV10 refined 16.", "r²SCAN+rVV10": {"a_b_c_A": [5.243, 5.105, 5.16], "angles_deg": [90.0, 90.0, 98.5], "volume_per_cation_site_A3": 34.15, "by_element": {"Al": {"coordination": 5.1, "bond_A": 1.901, "bader_charge_e": 2.59}, "Zr": {"coordination": 6.6, "bond_A": 2.133, "bader_charge_e": 2.68}, "O": {"coordination": 3.2, "bond_A": 2.096, "bader_charge_e": -1.38}}}, "r²SCAN": {"a_b_c_A": [5.275, 5.125, 5.161], "angles_deg": [90.0, 90.0, 98.7]}, "PBEsol": {"a_b_c_A": [5.245, 5.101, 5.15], "angles_deg": [90.0, 90.0, 98.9]}, "LDA": {"a_b_c_A": [5.19, 5.058, 5.117], "angles_deg": [90.0, 90.0, 98.8]}, "gap_eV": {"r²SCAN+rVV10": 4.13, "r²SCAN": 4.11, "PBEsol": 3.57, "HSE06": 5.22}, "last_filled_and_first_empty_levels'_shifts_from_the_polar_phase_eV": {"HSE06": [-0.13, 0.24]}, "lowest_sites_found": [{"what": "anion vacancy", "bonded_sites": ["Al", "Al", "Zr"], "nearest_dopant_A": 2.1, "nearest_vacancy_A": 2.6}, {"what": "anion vacancy", "bonded_sites": ["Al", "Al", "Zr"], "nearest_dopant_A": 2.1, "nearest_vacancy_A": 2.6}]}, "antipolar orthorhombic (Pbca)": {"search": "PET-MAD relaxed 203 starts, of which 183 kept this phase, and r²SCAN+rVV10 refined 18.", "r²SCAN+rVV10": {"a_b_c_A": [5.218, 4.997, 5.03], "volume_per_cation_site_A3": 32.79, "by_element": {"Al": {"coordination": 5.0, "bond_A": 1.908, "bader_charge_e": 2.59}, "Zr": {"coordination": 6.6, "bond_A": 2.137, "bader_charge_e": 2.68}, "O": {"coordination": 3.3, "bond_A": 2.101, "bader_charge_e": -1.38}}}, "r²SCAN": {"a_b_c_A": [5.234, 5.01, 5.047]}, "PBEsol": {"a_b_c_A": [5.207, 4.99, 5.021]}, "LDA": {"a_b_c_A": [5.163, 4.952, 4.978]}, "gap_eV": {"r²SCAN+rVV10": 4.03, "r²SCAN": 4.07, "PBEsol": 3.57, "LDA": 3.55, "HSE06": 5.16}, "last_filled_and_first_empty_levels'_shifts_from_the_polar_phase_eV": {"HSE06": [-0.17, 0.14]}, "lowest_sites_found": [{"what": "anion vacancy", "bonded_sites": ["Al", "Al", "Zr", "Zr"], "nearest_dopant_A": 2.2}, {"what": "anion vacancy", "bonded_sites": ["Al", "Al", "Zr", "Zr"], "nearest_dopant_A": 2.2}]}, "tetragonal (P4₂/nmc)": {"search": "PET-MAD relaxed 171 starts, of which 170 kept this phase, and r²SCAN+rVV10 refined 15.", "r²SCAN+rVV10": {"a_b_c_A": [5.174, 5.08, 5.055], "volume_per_cation_site_A3": 33.21, "by_element": {"Al": {"coordination": 4.0, "bond_A": 1.795, "bader_charge_e": 2.58}, "Zr": {"coordination": 6.5, "bond_A": 2.143, "bader_charge_e": 2.69}, "O": {"coordination": 2.9, "bond_A": 2.076, "bader_charge_e": -1.38}}, "rms_shift_from_the_pure_phase_A": 0.27, "share_of_Hf_and_Zr_with_eight_bonds_of_those_that_vacancies_allow": 0.9}, "r²SCAN": {"a_b_c_A": [5.202, 5.092, 5.068]}, "PBEsol": {"a_b_c_A": [5.155, 5.07, 5.046]}, "LDA": {"a_b_c_A": [5.078, 5.028, 5.008]}, "gap_eV": {"r²SCAN+rVV10": 4.41, "r²SCAN": 4.45, "PBEsol": 3.94, "LDA": 3.92, "HSE06": 5.55}, "last_filled_and_first_empty_levels'_shifts_from_the_polar_phase_eV": {"HSE06": [-0.23, 0.47]}, "lowest_sites_found": [{"what": "anion vacancy", "bonded_sites": ["Al", "Al", "Zr", "Zr"], "nearest_dopant_A": 2.1, "nearest_vacancy_A": 3.3}, {"what": "anion vacancy", "bonded_sites": ["Al", "Al", "Zr", "Zr"], "nearest_dopant_A": 2.1, "nearest_vacancy_A": 3.3}]}, "non-polar orthorhombic (Pbcn)": {"search": "PET-MAD relaxed 387 starts, of which 0 kept this phase, and r²SCAN+rVV10 refined 2.", "not_found": "In r²SCAN+rVV10 it relaxed to a structure nearer to the tetragonal phase. It ended 0.36 Å rms from the pure tetragonal phase, with 3 atoms over 0.7 Å from its sites, and 16% of the way to the antipolar phase. That end lies at -17.2 meV per formula unit from the polar phase."}}, "r²SCAN+rVV10_structure_of_the_polar_phase": {"cell_A": [[10.434, 0.0, 0.0], [0.0, 10.063, 0.0], [0.0, 0.0, 10.087]], "fractional_positions": {"Al": "0.9826 0.0158 0.0057; 0.9699 0.2322 0.2595; 0.2504 0.0165 0.7132; 0.2655 0.5005 0.2614", "Zr": "0.0161 0.0143 0.5031; 0.9933 0.2402 0.7572; 0.0126 0.4620 0.0405; 0.0166 0.5117 0.4897; 0.9921 0.7517 0.2467; 0.9914 0.7535 0.7565; 0.2366 0.9961 0.2573; 0.2495 0.2432 0.0000; 0.2592 0.2540 0.4894; 0.2296 0.5103 0.7473; 0.2671 0.7108 0.0170; 0.2664 0.7427 0.5005; 0.5017 0.0079 0.9914; 0.5151 0.0126 0.4947; 0.4797 0.2441 0.2425; 0.4780 0.2428 0.7436; 0.5180 0.5011 0.9952; 0.5159 0.5099 0.5015; 0.4915 0.7411 0.2505; 0.4811 0.7497 0.7524; 0.7344 0.0128 0.2471; 0.7334 0.0120 0.7476; 0.7622 0.2442 0.9990; 0.7679 0.2490 0.4980; 0.7431 0.5103 0.2484; 0.7425 0.5129 0.7474; 0.7678 0.7479 0.9965; 0.7685 0.7463 0.4996", "O": "0.1054 0.1419 0.3527; 0.1468 0.1453 0.6287; 0.0955 0.1245 0.9211; 0.0842 0.3010 0.1360; 0.1847 0.4188 0.4013; 0.0745 0.3994 0.6552; 0.1635 0.3977 0.9064; 0.1534 0.5849 0.1469; 0.1119 0.6653 0.3847; 0.1366 0.6461 0.6315; 0.1215 0.6609 0.8897; 0.0793 0.9228 0.1412; 0.1841 0.9164 0.4323; 0.0851 0.9189 0.6881; 0.3608 0.1039 0.1180; 0.3619 0.1126 0.3690; 0.3846 0.1119 0.6148; 0.3384 0.0982 0.8558; 0.3243 0.3548 0.1749; 0.4349 0.3436 0.4219; 0.3220 0.3548 0.6620; 0.4208 0.3322 0.9259; 0.3993 0.6032 0.1269; 0.3651 0.6027 0.3715; 0.3869 0.6171 0.6258; 0.3652 0.5932 0.8785; 0.3076 0.8245 0.1885; 0.4310 0.8448 0.4225; 0.3215 0.8571 0.6742; 0.4058 0.8402 0.9325; 0.6287 0.1426 0.1191; 0.6136 0.1481 0.3703; 0.6373 0.1459 0.6213; 0.6023 0.1413 0.8710; 0.5838 0.4009 0.1714; 0.6855 0.4143 0.4240; 0.5707 0.4090 0.6752; 0.6782 0.4052 0.9183; 0.6450 0.6421 0.1255; 0.6175 0.6454 0.3767; 0.6392 0.6475 0.6263; 0.6098 0.6446 0.8771; 0.5596 0.9120 0.1714; 0.6822 0.9113 0.4218; 0.5697 0.9096 0.6724; 0.6676 0.9053 0.9202; 0.8905 0.1110 0.1275; 0.8637 0.1171 0.3721; 0.8910 0.1147 0.6272; 0.8544 0.1125 0.8776; 0.8470 0.3595 0.1563; 0.9343 0.3512 0.3989; 0.8276 0.3495 0.6655; 0.9178 0.3547 0.9052; 0.9000 0.6137 0.1232; 0.8688 0.6185 0.3699; 0.8915 0.6149 0.6211; 0.8601 0.6249 0.8691; 0.8204 0.8463 0.1764; 0.9340 0.8561 0.4167; 0.8277 0.8542 0.6688; 0.9322 0.8643 0.9274"}}, "run_times": ["one phase's search with PET-MAD, and its r²SCAN+rVV10 relaxations in our DFT code, 8 runs (94 atoms): 785 to 5,885 s each on 8 vCPUs (AMD EPYC, AMD EPYC 9755, Intel Xeon).", "tighter r²SCAN+rVV10 relaxations of the phases in our DFT code, 4 runs (94 atoms): 59 to 74 s each on 8 vCPUs (Intel Xeon).", "one phase's search with PET-MAD, and its r²SCAN+rVV10 relaxations in our DFT code, 2 runs (94 atoms): 1,387 to 1,430 s each on 4 vCPUs (AMD EPYC).", "r²SCAN+rVV10 single points in our DFT code, with a search for lower electronic states and Bader charges (94 atoms): 2,459 s on 8 vCPUs (Intel Xeon).", "the phases, bands and saddle relaxed again in r²SCAN, in our DFT code, with steps from PET-MAD (94 atoms): 1,481 s on 8 vCPUs (AMD EPYC).", "tighter r²SCAN relaxations of the phases in our DFT code (94 atoms): 333 s on 8 vCPUs (Intel Xeon).", "r²SCAN single points in our DFT code, with a search for lower electronic states (94 atoms): 529 s on 8 vCPUs (AMD EPYC).", "the phases, bands and saddle relaxed again in PBEsol, in our DFT code, with steps from PET-MAD (94 atoms): 752 s on 8 vCPUs (AMD EPYC).", "tighter PBEsol relaxations of the phases in our DFT code (94 atoms): 106 s on 8 vCPUs (AMD EPYC).", "PBEsol single points in our DFT code, with a search for lower electronic states (94 atoms): 162 s on 8 vCPUs (Intel Xeon).", "the phases, bands and saddle relaxed again in LDA, in our DFT code, with steps from PET-MAD (94 atoms): 2,358 s on 8 vCPUs (Intel Xeon).", "tighter LDA relaxations of the phases in our DFT code (94 atoms): 377 s on 8 vCPUs (Intel Xeon).", "LDA single points in our DFT code, with a search for lower electronic states (94 atoms): 336 s on 8 vCPUs (Intel Xeon).", "HSE06 single points in our DFT code, with a search for lower electronic states (94 atoms): 1,412 s on 16 vCPUs (AMD EPYC).", "HSE06 single points in our DFT code, with a search for lower electronic states (94 atoms): 11 s on one H100."]}